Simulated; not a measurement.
{"defect": "a vacancy of O", "passivant": "NH", "place": "1.1 Å into the amorphous HfO₂ from interface 1, monolayer WS₂ under amorphous HfO₂", "stack": "amorphous HfO₂ on monolayer WS₂", "series": ["the passivants of one O vacancy (at O160, a vacancy of O) in a stack of amorphous HfO₂ on monolayer WS₂, by the passivant", "NH, at the vacancy that O160 leaves in a stack of amorphous HfO₂ on monolayer MoS₂, and in stacks of the same bonding, by the sheet's metal"], "model": "The clean cell has 198 atoms and is 12.7 × 11.0 Å in the plane. It repeats 6 Å of monolayer WS₂ and 13 Å of amorphous HfO₂, with no vacuum. The periodic stack alternates unstrained monolayer WS₂ with amorphous HfO₂, whose outermost O atoms are 11 Å apart, across van der Waals gaps. One S atom has a weak bond of 2.9 Å to an exposed Hf. The oxide's faces have 2.9 hydroxyl groups per nm². The oxide was melted and quenched alone, between flat walls, on the learned potential NEP89, and then annealed on the learned potential PET-MAD, while a restraint kept the film from polarising along the normal. This one was chosen from 8 that r²SCAN+rVV10 relaxed, by their energies, gaps, built-in fields and odd coordinations. It was made with Mo, of which W then replaced all. r²SCAN+rVV10 aged it by keeping whichever of 294 local disturbances lowered it without ordering the glass further, and relaxed its atoms and its period. It is one model of many possible local structures.", "method": "Plane-wave PAW DFT in our DFT code, with waves that fade out about a cutoff of 510 eV and end at 561, the one k-point (¼, ¼, ¼) and 0.01 eV of Gaussian smearing. The meta-GGA r²SCAN and the screened hybrid HSE06 each relaxed all the atoms, at a fixed lattice. In this stack r²SCAN has rVV10 and HSE06 has D3(BJ), and the others have no dispersion. In the model that corrects for periodic images, the sheet has its bulk crystal's permittivities over one layer's spacing, and a further 0.6 Å of vacuum, with smoothed edges, parts it from the insulator on each side. That width was fitted to the far atoms' potentials in 58 charged states of such stacks with glasses, and in five with h-BN. The learned potential PET-MAD, which knows no charge, relaxed 34 starts of the bare defect and 82 with the passivant, and proposed their forms. Rough neutral single points, and then the relaxed states' orbitals, suggested which charges could be stable with the Fermi level between about -1.3 and 3.7 eV on HSE06's scale below. No charge past ±4 was tried, nor past ±2 in a cell that differs from the clean one only by an O atom or an added H. This case is an exception, as its search went on to +6. r²SCAN relaxed the likeliest forms, and any that were built by rule, with the charge +2, +1 or 0 when bare and +6, +5, +4, +3, +2, +1 or 0 with the passivant. In each charge that the bare defect or the passivated one held, it also relaxed any new form among the lowest two that another learned potential found from those forms and 32 or more distortions. For the bare and the passivated defect that search had two rounds, whose starts and forms are counted together, repeats included. The second had more and other distortions, and handed up to twice as many forms to r²SCAN. There were also starts with the guest bonded to nearby O atoms, as nitrite, sulfite or selenite, and with any H of its own as a proton beside it. In the end, in the model of the images, one Gaussian and its dipole were replaced, unless that gave a lower energy, by three Gaussian charges of either sign, at the defect's centre and 4 Å above and below it, which add up to its own and are fitted to the far atoms' potential. The forms were then ranked again. HSE06 relaxed the lowest of them, and further starts. Each charge's lowest state was then solved again with a free spin and a search for lower electronic states. A charge counts only if it stays at the defect, and its periodic images are removed by this study's own solution of Komsa and Pasquarello's model for layered dielectrics. The single points are only of the charges that HSE06 holds. So small a cell can't show a shallow level. A layer's band edges are calculated apart, in the same functional on a k-mesh, and lined up by the potential at its inner atoms. They are the bulk material's, and lack a thin layer's confinement, though a monolayer's are those of the lone sheet. A crystal's have r²SCAN's shift from spin–orbit coupling, which nothing else has, and a glass's lie in the tails of its bands. No energy has vibrations or temperature.", "known_errors": "Against 10 measured activation energies of H₂'s reaction with dangling bonds and of the H's loss, with zero-point terms, HSE06 was 0.35 eV off on average (16% of their size). That missed our marks, but beat predicting no change between like cases. The others' mean misses were: HISS 0.36 eV (17%), r²SCAN 0.39 eV (18%). At the Si and Ge of a channel, its barriers counted from H₂ in the gas were on average 0.33 eV too low (21%), and its energies to free an H atom 0.48 eV too high (18%). Some of the measured barriers count from H₂ dissolved in the oxide, which could move that first error by 0.1 eV (6%) either way. Those are all in Si, SiGe, SiC or SiO₂, and no other material's, passivant's or step's energy was checked. r²SCAN's anharmonic X–H stretches were on average 2.6% from 12 measured ones, some of them on free surfaces. That failed our check, as it did no better between like cases than predicting no change. Against 10 measured levels of dangling bonds at Si and SiC under SiO₂, HSE06 was 0.58 eV off on average (28% of the gap). That failed our check, as it did no better between like cases than predicting no change. On Si its +1/0 levels were on average 0.31 eV too low (28%), and its 0/−1 levels 0.13 eV too high (12%). On SiC those of a C adatom over a second-layer C, which may not be the measured centre, were 2.01 eV too high (62%). Against 46 measured levels of main-group defects in bulk crystals, placed in the middle of such stacks' channels, HSE06 gave a value for 43, and was 0.13 eV off on average (7% of the gap). That missed our marks, but beat predicting no change between like cases. Against 24 measured levels of transition metals placed likewise, HSE06 was 0.18 eV off on average (13% of the gap). That passed our check. Against 9 measured levels in insulators, which are less surely assigned, HSE06 gave a value for 7, and was 0.54 eV off on average (8% of the insulator's calculated gap), mostly too low. That missed our marks, but beat predicting no change between like cases. Against 36 measured valence offsets at insulators, HSE06 was 0.73 eV off on average (36% of their size), mostly too low. That missed our marks, but beat predicting no change between like cases. HSE06's isotropic hyperfine couplings were a median of 22% from 9 measured ones. That missed our marks, but beat predicting no change between like cases. A 4×4 k-mesh moved r²SCAN's formation energies of seven defects by up to 0.03 eV (about 1%) in a stack on Si that is 12 Å wide, and a Si vacancy's by 0.18 eV (about 5%) in one of 11 Å. The search for forms had one round unless the method says two, and it can miss a lower one, above all in a glass. After one round, a harder search put some charge over 0.1 eV lower in r²SCAN in 18 of 70 random defects, by 0.55 eV on average (19% of those formation energies) and up to 1.3. After two, a third round did so in 8 of 50 others, by 0.47 eV on average (23% of those formation energies) and up to 1.0. A state with fewer than two unpaired electrons had our DFT code's light search for lower electronic states, and its standard one lowered none of 180 such states. In 139 defects, VASP's r²SCAN levels on the same structures differed by 0.02 eV on average (0.8% of the first layer's HSE06 gap). In 73 cases drawn at random, a wider search from another seed found a passivated form over 0.1 eV lower in r²SCAN for 21, by up to 3.44 eV (74% of its binding energy). In 69 cases, VASP's r²SCAN binding energy on the same structures differed by 0.03 eV on average (0.5%).", "notes": ["In HSE06's charge +6 the group has come apart, as H200 has left it.", "In HSE06's charge +6 the passivant has left the vacancy's neighbours, and bonds only to O190 and S2. The vacancy has itself moved or spread, so that charge's energies and levels include a rearrangement, which the bare defect's may lack. ", "In HSE06's charge +5 the group has come apart, as H200 has left it.", "In HSE06's charge +5 the passivant has left the vacancy's neighbours, and bonds only to O190 and S2. That charge's energies and levels are those of the open vacancy with the passivant beside it.", "In HSE06's charge +4 the group has come apart, as H200 has left it.", "In HSE06's charge +3 the group has come apart, as H200 has left it.", "Where a charge has rebonded, that goes into its binding and reaction energies too.", "At a level outside the gap of monolayer WS₂, one of the two charges would in time give its carrier to those bands. It stays at the defect here, since this thin cell's gap is wider or its own atoms hold it.", "Bare: In HSE06's charge +2 every held start rebonded, so that the defect left the site at which it was made, or spread into the glass. A level to a charge that stayed includes that rearrangement, which needn't be undone when the carrier returns.", "Bare: No vacancy was annealed. An ionic glass can close up around an ionised one, so charge +2 may reach lower forms, which would raise its levels. In two bulk cells of amorphous IGZO, anneals gained 0.5 to 0.9 eV, though much of that may have been the glass's own ageing.", "Bare: The defect may have further levels in its own layer's wider gap, since a charge whose orbital lies in the bands of monolayer WS₂ can't be kept on it here.", "Bare: A level within about 1 eV of an edge of amorphous HfO₂ may be that of a carrier which the glass traps by itself, beside the defect.", "With the passivant: In HSE06 these atoms have left their sites in the clean stack, by up to 2.2 Å: in charge +6 and +5, O190; in charge +4, +3 and +2, N199. The energies and levels of such a charge include that rearrangement.", "With the passivant: In HSE06's charge +4 the whole sheet has slid along the film, as only so small a cell allows. That is in its energy.", "With the passivant: The defect may have further levels in its own layer's wider gap, since a charge whose orbital lies in the bands of monolayer WS₂ can't be kept on it here.", "With the passivant: A level within about 1 eV of an edge of amorphous HfO₂ may be that of a carrier which the glass traps by itself, beside the defect."], "conventions": "Edges, levels and orbitals count from each functional's own valence edge of monolayer WS₂, where that layer comes nearest to the bare defect. A built-in field makes that edge vary with depth, which moves any energy that changes the charge. A binding energy is what it takes to remove the passivant, and a reaction energy is negative where passivation gives energy off. An energy at an edge or at mid-gap has the Fermi level there in monolayer WS₂, and each defect in its lowest held charge. Atoms keep their numbers in the clean stack, added ones follow those, and z runs across the layers. Each near atom is at its periodic image nearest the defect, so a bond may cross the cell's edge. An IAO charge is an atom's charge in our DFT code's intrinsic atomic orbitals.", "band_edges_eV": {"HSE06": {"monolayer WS₂": {"valence": 0.0, "conduction": 2.07}, "amorphous HfO₂": {"valence": -1.27, "conduction": 4.29}}, "HISS": {"monolayer WS₂": {"valence": 0.0, "conduction": 2.15}, "amorphous HfO₂": {"valence": -1.72, "conduction": 4.64}}, "TASK": {"monolayer WS₂": {"valence": 0.0, "conduction": 1.78}, "amorphous HfO₂": {"valence": -0.73, "conduction": 4.59}}, "r²SCAN": {"monolayer WS₂": {"valence": 0.0, "conduction": 1.71}, "amorphous HfO₂": {"valence": -0.79, "conduction": 3.63}}}, "binding_energy_eV": {"against a free NH radical": {"with both in charge +2": {"HSE06": 2.43, "HISS": 1.92, "r²SCAN": 2.49}, "with both in charge +1": {"HSE06": 4.55, "HISS": 4.23, "r²SCAN": 4.6}, "at the valence edge": {"HSE06": 2.51, "HISS": 2.1, "r²SCAN": 2.49}, "at mid-gap": {"HSE06": 2.81, "HISS": 2.22, "r²SCAN": 3.1}, "at the conduction edge": {"HSE06": 4.88, "HISS": 4.37, "r²SCAN": 4.81}}}, "reaction_energy_at_mid-gap_eV": {"exchanging atoms with N₂ molecules and H₂ molecules": {"HSE06": 0.66, "HISS": 1.09, "r²SCAN": 0.36}, "from NH₃, giving off H₂": {"HSE06": 1.77, "HISS": 2.32, "r²SCAN": 1.36}}, "effect on the gap of monolayer WS₂": {"bare, it has the charge +2 across the gap, as a fixed charge or an ionised donor; with the passivant, it has a deep level in the gap, but in charge +5 the passivant has left the vacancy, though the search didn't reach charge +7, which may be lower": ["HSE06", "HISS"], "bare, it has the charge +2 across the gap, as a fixed charge or an ionised donor; with the passivant, it has a deep level in the gap, though the search didn't reach charge +7, which may be lower": ["TASK", "r²SCAN"]}, "lowest_held_charges_as_the_Fermi_level_rises_through_that_gap": {"bare": {"HSE06": ["+2"], "HISS": ["+2"], "TASK": ["+2"], "r²SCAN": ["+2"]}, "passivated": {"HSE06": ["+5", "+2", "0"], "HISS": ["+5", "+2", "0"], "TASK": ["+2", "0"], "r²SCAN": ["+2", "0"]}}, "charge_transition_levels_eV": {"bare": {"+2/+1": {"HSE06": 3.46, "HISS": 3.63, "TASK": 3.7, "r²SCAN": 3.02}}, "passivated": {"+5/+4, which are never the lowest together in HSE06": {"HSE06": 0.73, "HISS": 0.8, "TASK": 0.46, "r²SCAN": 0.37}, "+5/+2": {"HSE06": 0.03, "HISS": 0.06, "TASK": -0.24, "r²SCAN": -0.34}, "+4/+3, which are never the lowest together in HSE06": {"HSE06": 0.19, "HISS": 0.2, "TASK": -0.28, "r²SCAN": -0.36}, "+3/+2, which are never the lowest together in HSE06": {"HSE06": -0.85, "HISS": -0.82, "TASK": -0.89, "r²SCAN": -1.03}, "+2/+1, which are never the lowest together in HSE06": {"HSE06": 1.34, "HISS": 1.33, "TASK": 1.36, "r²SCAN": 0.91}, "+2/0": {"HSE06": 0.84, "HISS": 0.93, "TASK": 0.82, "r²SCAN": 0.55}, "+1/0, which are never the lowest together in HSE06": {"HSE06": 0.35, "HISS": 0.53, "TASK": 0.28, "r²SCAN": 0.19}}}, "agreement_of_the_functionals": {"spread_of_the_binding_energy_at_mid-gap": "0.88 eV, or 31% of HSE06's binding energy", "all_give_the_reaction_with_the_elements_one_sign": true}, "bare_at_mid-gap_in_HSE06": [{"charge": "+2", "net_spin_moment_mu_B": 0, "atoms": [{"atom": "Hf69", "bonds_angstrom": {"O129": 1.958, "O190": 2.095, "O95": 2.113, "O124": 2.138, "O178": 2.188, "O166": 2.299}, "iao_charge": 1.61, "iao_charge_in_the_clean_stack": 1.56}, {"atom": "Hf75", "bonds_angstrom": {"O128": 1.949, "O166": 2.026, "O143": 2.035, "O95": 2.093, "O139": 2.105, "O132": 2.684}, "iao_charge": 1.52, "iao_charge_in_the_clean_stack": 1.46}, {"atom": "Hf52", "bonds_angstrom": {"O186": 2.05, "O174": 2.057, "O108": 2.078, "O168": 2.124, "O143": 2.132, "O159": 2.18}, "iao_charge": 1.58, "iao_charge_in_the_clean_stack": 1.61}, {"atom": "O95", "bonds_angstrom": {"Hf75": 2.093, "Hf69": 2.113, "Hf77": 2.179}, "bond_angles_degrees": [102.3, 107.5, 144.1], "iao_charge": -0.8, "iao_charge_in_the_clean_stack": -0.81}, {"atom": "Hf74", "bonds_angstrom": {"O99": 1.935, "O139": 1.971, "O144": 2.049, "O162": 2.067, "O98": 2.106}, "iao_charge": 1.55, "iao_charge_in_the_clean_stack": 1.53}, {"atom": "O143", "bonds_angstrom": {"Hf75": 2.035, "Hf67": 2.112, "Hf52": 2.132}, "bond_angles_degrees": [101.3, 121.1, 137.4], "iao_charge": -0.79, "iao_charge_in_the_clean_stack": -0.79}], "distances_across_the_defect_angstrom": {"Hf69–Hf75": 3.39}, "new_bonds_angstrom": {"Hf52–O143": 2.13, "Hf69–O95": 2.11, "Hf75–O132": 2.68}, "broken_bonds_angstrom": {"Hf52–O95": 3.86, "Hf74–O143": 3.5}, "largest_move_of_a_host_atom_angstrom": {"within 5 Å": 1.63, "beyond": 0.59}, "included_correction_for_periodic_images_eV": 0.28}], "passivated_in_HSE06": [{"charge": "+6", "net_spin_moment_mu_B": 0, "atoms": [{"atom": "N199", "bonds_angstrom": {"O190": 1.154, "S2": 1.922, "Hf69": 2.627}, "bond_angles_degrees": [92.2, 110.2, 156.5], "iao_charge": 0.06}, {"atom": "H200", "bonds_angstrom": {"O128": 0.998}, "iao_charge": 0.38}, {"atom": "Hf52", "bonds_angstrom": {"O186": 2.039, "O174": 2.059, "O108": 2.094, "O159": 2.134, "O168": 2.137, "O143": 2.173}, "iao_charge": 1.6, "iao_charge_in_the_clean_stack": 1.61}, {"atom": "O95", "bonds_angstrom": {"Hf69": 2.011, "Hf77": 2.058, "Hf75": 2.127}, "bond_angles_degrees": [107.7, 108.5, 138.8], "iao_charge": -0.75, "iao_charge_in_the_clean_stack": -0.81}, {"atom": "Hf63", "bonds_angstrom": {"O138": 1.907, "O178": 2.022, "O116": 2.022, "O98": 2.071, "O141": 2.185}, "iao_charge": 1.56, "iao_charge_in_the_clean_stack": 1.53}, {"atom": "O190", "bonds_angstrom": {"N199": 1.154}, "iao_charge": -0.07, "iao_charge_in_the_clean_stack": -0.79}, {"atom": "Hf69", "bonds_angstrom": {"O129": 1.95, "O124": 1.991, "O95": 2.011, "O178": 2.098, "O166": 2.223, "N199": 2.627}, "iao_charge": 1.55, "iao_charge_in_the_clean_stack": 1.56}, {"atom": "Hf74", "bonds_angstrom": {"O139": 1.972, "O144": 1.976, "O99": 1.981, "O162": 2.085, "O98": 2.189}, "iao_charge": 1.56, "iao_charge_in_the_clean_stack": 1.53}], "new_bonds_angstrom": {"S2–N199": 1.92, "Hf52–O143": 2.17, "Hf69–O95": 2.01, "Hf69–N199": 2.63, "Hf75–O132": 2.54, "Hf92–O145": 2.53, "O128–H200": 1.0, "O190–N199": 1.15}, "broken_bonds_angstrom": {"Hf52–O95": 3.75, "Hf63–O190": 3.53, "Hf69–O190": 2.91, "Hf74–O143": 3.63, "Hf86–O116": 3.34, "Hf89–O190": 3.11, "Hf92–O98": 3.24}, "largest_move_of_a_host_atom_angstrom": {"within 5 Å": 1.7, "beyond": 0.69}, "localised_orbitals": [{"eV": 0.12, "spin": "both", "filling": 0.0, "share_on_the_near_atoms": 0.82, "largest_shares": {"N199": 0.42, "O190": 0.32}}, {"eV": 0.94, "spin": "both", "filling": 0.0, "share_on_the_near_atoms": 0.57, "largest_shares": {"N199": 0.23, "S2": 0.17, "O190": 0.1, "W9": 0.07}}], "included_correction_for_periodic_images_eV": 2.43}, {"charge": "+5", "net_spin_moment_mu_B": 1, "atoms": [{"atom": "N199", "bonds_angstrom": {"O190": 1.272, "S2": 1.763}, "bond_angles_degrees": [108.8], "iao_charge": -0.18}, {"atom": "H200", "bonds_angstrom": {"O128": 1.016}, "iao_charge": 0.37}, {"atom": "O190", "bonds_angstrom": {"N199": 1.272, "Hf69": 2.13}, "bond_angles_degrees": [116.8], "iao_charge": -0.37, "iao_charge_in_the_clean_stack": -0.79}, {"atom": "Hf52", "bonds_angstrom": {"O174": 2.047, "O186": 2.049, "O108": 2.084, "O159": 2.141, "O168": 2.143, "O143": 2.196}, "iao_charge": 1.6, "iao_charge_in_the_clean_stack": 1.61}, {"atom": "O95", "bonds_angstrom": {"Hf69": 2.019, "Hf77": 2.046, "Hf75": 2.08}, "bond_angles_degrees": [106.9, 108.2, 144.1], "iao_charge": -0.74, "iao_charge_in_the_clean_stack": -0.81}, {"atom": "Hf63", "bonds_angstrom": {"O138": 1.905, "O178": 1.997, "O116": 2.032, "O98": 2.07, "O141": 2.193}, "iao_charge": 1.56, "iao_charge_in_the_clean_stack": 1.53}, {"atom": "Hf74", "bonds_angstrom": {"O144": 1.977, "O139": 1.979, "O99": 1.984, "O162": 2.084, "O98": 2.196}, "iao_charge": 1.56, "iao_charge_in_the_clean_stack": 1.53}, {"atom": "O143", "bonds_angstrom": {"Hf75": 1.951, "Hf67": 2.13, "Hf52": 2.196}, "bond_angles_degrees": [99.5, 126.4, 134.0], "iao_charge": -0.75, "iao_charge_in_the_clean_stack": -0.79}], "new_bonds_angstrom": {"S2–N199": 1.76, "Hf52–O143": 2.2, "Hf69–O95": 2.02, "Hf75–O132": 2.79, "Hf92–O145": 2.54, "O128–H200": 1.02, "O190–N199": 1.27}, "broken_bonds_angstrom": {"Hf52–O95": 3.6, "Hf63–O190": 4.03, "Hf74–O143": 3.54, "Hf86–O116": 3.27, "Hf89–O190": 3.77, "Hf92–O98": 3.22}, "largest_move_of_a_host_atom_angstrom": {"within 5 Å": 2.19, "beyond": 0.64}, "hirshfeld_spins": {"N199": 0.54, "O190": 0.3}, "hyperfine_couplings_MHz": [{"atom": "O190", "isotope": "O-17", "isotropic": -29.0, "principal_values": [-133.6, 21.6, 24.9]}, {"atom": "N199", "isotope": "N-14", "isotropic": 28.4, "principal_values": [-7.2, -4.0, 96.6]}, {"atom": "W1", "isotope": "W-183", "isotropic": 18.0, "principal_values": [14.2, 17.4, 22.5]}, {"atom": "S2", "isotope": "S-33", "isotropic": -15.7, "principal_values": [-17.4, -16.4, -13.4]}], "localised_orbitals": [{"eV": 1.51, "spin": "down", "filling": 0.0, "share_on_the_near_atoms": 0.67, "largest_shares": {"N199": 0.34, "O190": 0.2, "W1": 0.1, "S2": 0.07}}], "included_correction_for_periodic_images_eV": 1.58}, {"charge": "+4", "net_spin_moment_mu_B": 0, "atoms": [{"atom": "N199", "bonds_angstrom": {"O190": 1.434, "S2": 1.675, "Hf69": 2.289}, "bond_angles_degrees": [65.9, 114.8, 138.0], "iao_charge": -0.51}, {"atom": "H200", "bonds_angstrom": {"O128": 1.01}, "iao_charge": 0.37}, {"atom": "Hf52", "bonds_angstrom": {"O174": 2.048, "O186": 2.049, "O108": 2.075, "O168": 2.137, "O143": 2.152, "O159": 2.176}, "iao_charge": 1.59, "iao_charge_in_the_clean_stack": 1.61}, {"atom": "O95", "bonds_angstrom": {"Hf69": 2.051, "Hf77": 2.061, "Hf75": 2.088}, "bond_angles_degrees": [107.1, 107.4, 145.4], "iao_charge": -0.76, "iao_charge_in_the_clean_stack": -0.81}, {"atom": "Hf63", "bonds_angstrom": {"O138": 1.911, "O178": 2.005, "O116": 2.062, "O98": 2.085, "O141": 2.108}, "iao_charge": 1.56, "iao_charge_in_the_clean_stack": 1.53}, {"atom": "O190", "bonds_angstrom": {"N199": 1.434, "Hf69": 2.149, "Hf89": 2.387}, "bond_angles_degrees": [76.5, 118.8, 126.2], "iao_charge": -0.52, "iao_charge_in_the_clean_stack": -0.79}, {"atom": "Hf74", "bonds_angstrom": {"O139": 1.98, "O144": 1.993, "O99": 1.996, "O162": 2.077, "O98": 2.14}, "iao_charge": 1.56, "iao_charge_in_the_clean_stack": 1.53}, {"atom": "O143", "bonds_angstrom": {"Hf75": 1.962, "Hf67": 2.118, "Hf52": 2.152}, "bond_angles_degrees": [100.9, 124.1, 134.9], "iao_charge": -0.74, "iao_charge_in_the_clean_stack": -0.79}], "new_bonds_angstrom": {"S2–N199": 1.68, "Hf52–O143": 2.15, "Hf69–O95": 2.05, "Hf69–N199": 2.29, "Hf75–O132": 2.65, "O128–H200": 1.01, "O190–N199": 1.43}, "broken_bonds_angstrom": {"Hf52–O95": 3.54, "Hf63–O190": 3.34, "Hf74–O143": 3.53, "Hf86–O116": 3.09, "Hf92–O98": 3.06}, "largest_move_of_a_host_atom_angstrom": {"within 5 Å": 1.35, "beyond": 0.67}, "included_correction_for_periodic_images_eV": 1.08}, {"charge": "+3", "net_spin_moment_mu_B": 1, "atoms": [{"atom": "N199", "bonds_angstrom": {"S2": 1.564, "Hf69": 2.401, "Hf75": 2.745}, "bond_angles_degrees": [76.9, 136.3, 145.8], "iao_charge": -0.75}, {"atom": "H200", "bonds_angstrom": {"O183": 0.969}, "iao_charge": 0.39}, {"atom": "Hf52", "bonds_angstrom": {"O174": 2.006, "O108": 2.029, "O186": 2.048, "O159": 2.069, "O168": 2.136}, "iao_charge": 1.6, "iao_charge_in_the_clean_stack": 1.61}, {"atom": "O95", "bonds_angstrom": {"Hf75": 2.097, "Hf77": 2.112, "Hf69": 2.146}, "bond_angles_degrees": [98.4, 100.3, 160.6], "iao_charge": -0.81, "iao_charge_in_the_clean_stack": -0.81}], "new_bonds_angstrom": {"S2–N199": 1.56, "Hf69–O95": 2.15, "Hf69–N199": 2.4, "Hf75–N199": 2.75, "O183–H200": 0.97}, "broken_bonds_angstrom": {"Hf52–O95": 3.63}, "largest_move_of_a_host_atom_angstrom": {"within 5 Å": 1.37, "beyond": 0.47}, "hirshfeld_spins": {"N199": 0.58, "W1": 0.13}, "hyperfine_couplings_MHz": [{"atom": "N199", "isotope": "N-14", "isotropic": 25.1, "principal_values": [-8.2, -6.2, 89.6]}, {"atom": "W1", "isotope": "W-183", "isotropic": 33.2, "principal_values": [21.5, 32.6, 45.5]}, {"atom": "W9", "isotope": "W-183", "isotropic": 25.1, "principal_values": [17.4, 24.2, 33.7]}, {"atom": "S2", "isotope": "S-33", "isotropic": -21.9, "principal_values": [-23.1, -22.0, -20.7]}], "localised_orbitals": [{"eV": 0.4, "spin": "down", "filling": 0.0, "share_on_the_near_atoms": 0.6, "largest_shares": {"N199": 0.43, "W1": 0.13, "S2": 0.09, "W9": 0.08}}], "included_correction_for_periodic_images_eV": 0.69}, {"charge": "+2", "net_spin_moment_mu_B": 0, "atoms": [{"atom": "N199", "bonds_angstrom": {"H200": 1.031, "S2": 1.586, "Hf69": 2.392}, "bond_angles_degrees": [101.3, 106.4, 148.3], "iao_charge": -0.94}, {"atom": "H200", "bonds_angstrom": {"N199": 1.031}, "iao_charge": 0.31}, {"atom": "Hf52", "bonds_angstrom": {"O186": 2.049, "O174": 2.066, "O108": 2.074, "O168": 2.124, "O143": 2.14, "O159": 2.188}, "iao_charge": 1.59, "iao_charge_in_the_clean_stack": 1.61}, {"atom": "O95", "bonds_angstrom": {"Hf75": 2.082, "Hf77": 2.11, "Hf69": 2.136}, "bond_angles_degrees": [105.1, 105.9, 149.0], "iao_charge": -0.79, "iao_charge_in_the_clean_stack": -0.81}, {"atom": "Hf74", "bonds_angstrom": {"O99": 1.935, "O139": 1.975, "O144": 2.054, "O162": 2.069, "O98": 2.093}, "iao_charge": 1.54, "iao_charge_in_the_clean_stack": 1.53}, {"atom": "O143", "bonds_angstrom": {"Hf75": 2.021, "Hf67": 2.1, "Hf52": 2.14}, "bond_angles_degrees": [102.0, 123.3, 134.5], "iao_charge": -0.77, "iao_charge_in_the_clean_stack": -0.79}], "new_bonds_angstrom": {"S2–N199": 1.59, "Hf52–O143": 2.14, "Hf69–O95": 2.14, "Hf69–N199": 2.39, "Hf75–O132": 2.73, "Hf89–O166": 2.82, "N199–H200": 1.03}, "broken_bonds_angstrom": {"Hf52–O95": 3.59, "Hf74–O143": 3.47}, "largest_move_of_a_host_atom_angstrom": {"within 5 Å": 1.38, "beyond": 0.93}, "included_correction_for_periodic_images_eV": 0.32}, {"charge": "+1", "net_spin_moment_mu_B": 1, "atoms": [{"atom": "N199", "bonds_angstrom": {"H200": 1.016, "Hf69": 2.166, "Hf75": 2.214}, "bond_angles_degrees": [96.7, 119.2, 137.5], "iao_charge": -0.66}, {"atom": "H200", "bonds_angstrom": {"N199": 1.016}, "iao_charge": 0.28}], "new_bonds_angstrom": {"Hf69–N199": 2.17, "Hf75–N199": 2.21, "N199–H200": 1.02}, "largest_move_of_a_host_atom_angstrom": {"within 5 Å": 0.23, "beyond": 0.23}, "hirshfeld_spins": {"N199": 0.7}, "hyperfine_couplings_MHz": [{"atom": "N199", "isotope": "N-14", "isotropic": 31.8, "principal_values": [-7.1, -6.0, 108.4]}, {"atom": "H200", "isotope": "H-1", "isotropic": -52.5, "principal_values": [-100.0, -58.6, 1.3]}, {"atom": "S2", "isotope": "S-33", "isotropic": 70.3, "principal_values": [65.7, 66.8, 78.4]}, {"atom": "O95", "isotope": "O-17", "isotropic": -31.0, "principal_values": [-55.1, -19.0, -18.8]}], "localised_orbitals": [{"eV": 1.18, "spin": "down", "filling": 0.0, "share_on_the_near_atoms": 0.87, "largest_shares": {"N199": 0.54}}], "included_correction_for_periodic_images_eV": 0.09}, {"charge": "0", "net_spin_moment_mu_B": 0, "atoms": [{"atom": "N199", "bonds_angstrom": {"H200": 1.011, "Hf69": 2.123, "Hf75": 2.124, "Hf77": 2.497}, "bond_angles_degrees": [82.6, 98.2, 112.3, 117.8, 119.3, 119.9], "iao_charge": -0.94}, {"atom": "H200", "bonds_angstrom": {"N199": 1.011}, "iao_charge": 0.24}], "new_bonds_angstrom": {"Hf69–N199": 2.12, "Hf75–N199": 2.12, "Hf77–N199": 2.5, "N199–H200": 1.01}, "largest_move_of_a_host_atom_angstrom": {"within 5 Å": 0.19, "beyond": 0.12}, "localised_orbitals": [{"eV": -1.1, "spin": "both", "filling": 1.0, "share_on_the_near_atoms": 0.52, "largest_shares": {"N199": 0.24, "O99": 0.13, "O143": 0.07, "O139": 0.07}}, {"eV": -0.77, "spin": "both", "filling": 1.0, "share_on_the_near_atoms": 0.52, "largest_shares": {"N199": 0.28}}], "included_correction_for_periodic_images_eV": 0.0, "near_atoms_angstrom": {"N199": [0.02, 0.0, 0.5], "H200": [-0.02, 0.0, -0.5], "Hf75": [-1.73, 0.54, 1.58], "Hf69": [0.46, -1.82, 1.52], "Hf77": [0.87, 2.16, 1.42], "S2": [-1.41, -0.93, -2.26], "O139": [-1.19, 2.43, 0.8], "S10": [0.2, 1.85, -2.25], "O95": [0.23, 0.78, 2.86], "S7": [1.78, -0.91, -2.25], "O166": [-1.6, -1.26, 2.43], "O124": [2.53, -1.31, 1.44], "O183": [2.69, 1.48, 0.99], "O128": [-3.31, 0.17, 0.49], "O190": [-0.76, -3.54, 1.09], "W9": [-1.39, 0.92, -3.79], "O129": [0.51, -2.18, 3.5], "W6": [0.19, -1.82, -3.8], "W20": [1.78, 0.92, -3.8]}}], "hydrogen's_vibrations_in_r²SCAN": {"charge": "0", "stretches_with_only_that_bond's_atoms_moving_per_cm": [{"bond": "N199–H200", "length_angstrom": 1.014, "with_H": {"harmonic": 3517, "anharmonic_fundamental": 3364}, "with_D": {"harmonic": 2570, "anharmonic_fundamental": 2488}}]}, "higher_forms_with_the_passivant": {"charge +3": {"r²SCAN": [{"eV_higher": 0.1, "net_spin_moment_mu_B": 1, "new_bonds_angstrom": {"S2–N199": 1.58, "Hf58–O159": 2.51, "Hf69–N199": 2.34, "Hf75–N199": 2.46, "Hf77–O121": 2.43, "O183–H200": 0.97}}, {"eV_higher": 0.5, "net_spin_moment_mu_B": 1, "new_bonds_angstrom": {"Hf58–O159": 2.37, "Hf69–O95": 2.09, "Hf69–N199": 2.1, "Hf75–N199": 2.4, "Hf93–O130": 2.34, "O128–H200": 1.03, "O190–N199": 1.37}, "broken_bonds_angstrom": {"Hf50–O151": 3.06, "Hf52–O95": 3.08, "Hf63–O190": 3.37, "Hf69–O166": 3.24, "Hf73–O141": 3.13, "Hf74–O143": 3.35}}]}, "charge +2": {"r²SCAN": [{"eV_higher": 0.2, "net_spin_moment_mu_B": 0, "new_bonds_angstrom": {"S2–N199": 1.6, "Hf69–O95": 2.14, "Hf69–N199": 2.33, "Hf75–O132": 2.45, "Hf89–O166": 2.68, "N199–H200": 1.02}, "broken_bonds_angstrom": {"Hf52–O95": 3.57, "Hf74–O143": 3.6}}, {"eV_higher": 0.54, "net_spin_moment_mu_B": 0, "new_bonds_angstrom": {"S2–N199": 1.6, "Hf58–O159": 2.44, "Hf69–N199": 2.27, "Hf75–N199": 2.33, "Hf77–O121": 2.42, "O183–H200": 0.97}}, {"eV_higher": 0.58, "net_spin_moment_mu_B": 0, "new_bonds_angstrom": {"S2–N199": 1.52, "S18–Hf70": 3.22, "Hf69–O95": 2.16, "Hf69–N199": 2.09, "Hf75–O132": 2.48, "Hf89–O166": 2.64, "O183–H200": 0.97}, "broken_bonds_angstrom": {"Hf52–O95": 3.5, "Hf74–O143": 3.65}}, {"eV_higher": 0.7, "net_spin_moment_mu_B": 0, "new_bonds_angstrom": {"S2–N199": 1.57, "Hf69–O95": 2.27, "Hf69–N199": 2.28, "Hf75–N199": 2.41, "Hf77–O121": 2.54, "O183–H200": 0.97}, "broken_bonds_angstrom": {"Hf52–O95": 3.07}}, {"eV_higher": 0.96, "net_spin_moment_mu_B": 0, "new_bonds_angstrom": {"Hf69–O95": 2.3, "Hf69–N199": 2.19, "Hf75–N199": 2.16, "Hf77–N199": 2.3, "Hf89–O166": 2.75, "O95–N199": 1.56, "O183–H200": 0.98}, "broken_bonds_angstrom": {"Hf74–O143": 3.45}}, {"eV_higher": 2.37, "net_spin_moment_mu_B": 0, "new_bonds_angstrom": {"Hf69–N199": 2.2, "Hf75–O99": 2.38, "Hf75–O132": 2.19, "Hf77–N199": 2.34, "Hf92–O145": 2.59, "N199–H200": 1.02}, "broken_bonds_angstrom": {"Hf75–O95": 3.16, "Hf92–O174": 3.01}}]}, "charge +1": {"r²SCAN": [{"eV_higher": 0.54, "net_spin_moment_mu_B": 1, "new_bonds_angstrom": {"Hf69–N199": 2.19, "Hf75–O99": 2.38, "Hf75–O132": 2.19, "Hf77–N199": 2.32, "Hf92–O145": 2.57, "N199–H200": 1.02}, "broken_bonds_angstrom": {"Hf75–O95": 3.23, "Hf92–O174": 3.08}}, {"eV_higher": 0.66, "net_spin_moment_mu_B": 1, "new_bonds_angstrom": {"S2–N199": 1.65, "Hf69–O95": 2.15, "Hf69–N199": 2.31, "Hf89–O166": 2.79, "N199–H200": 1.03}, "broken_bonds_angstrom": {"Hf52–O95": 3.42, "Hf74–O143": 3.4}}, {"eV_higher": 0.7, "net_spin_moment_mu_B": 1, "new_bonds_angstrom": {"Hf69–N199": 2.09, "Hf75–N199": 2.17, "Hf77–N199": 2.63, "O124–H200": 0.97}, "broken_bonds_angstrom": {"Hf69–O124": 3.16}}, {"eV_higher": 0.77, "net_spin_moment_mu_B": 1, "new_bonds_angstrom": {"Hf69–N199": 2.15, "Hf75–N199": 2.14, "Hf77–N199": 2.49, "O183–H200": 0.99}}, {"eV_higher": 0.84, "net_spin_moment_mu_B": 1, "new_bonds_angstrom": {"S2–N199": 1.66, "Hf69–O95": 2.16, "Hf69–N199": 2.24, "Hf75–O132": 2.55, "Hf89–O166": 2.68, "N199–H200": 1.02}, "broken_bonds_angstrom": {"Hf52–O95": 3.39, "Hf74–O143": 3.54}}]}}, "run_times": ["r²SCAN relaxation in our DFT code, 5 runs (197 to 198 atoms): 143 to 904 s each on 16 vCPUs (AMD EPYC, AMD EPYC 9755, Intel Xeon).", "search of the defect's forms with the learned potential PET-MAD, 4 runs (197 to 199 atoms): 228 to 397 s each on 16 vCPUs (AMD EPYC, Intel Xeon).", "r²SCAN single point with a search for lower states in our DFT code, 4 runs (197 to 198 atoms): 217 to 1,853 s each on 16 vCPUs (AMD EPYC, Intel Xeon, Intel Xeon 6975P-C, Intel Xeon Platinum 8375C).", "r²SCAN rough single points on the proposed forms in our DFT code, 9 runs (197 to 199 atoms): 92 to 227 s each on 16 vCPUs (AMD EPYC 9755, Intel Xeon, Intel Xeon 6975P-C, Intel Xeon Platinum 8259CL, Intel Xeon Platinum 8488C).", "relaxations with a learned potential, and not DFT, 13 runs (197 to 199 atoms): 8 to 20 s each on one shared H100.", "HSE06 relaxation in our DFT code, 3 runs (197 to 198 atoms): 1,190 to 1,608 s each on 16 vCPUs (AMD EPYC, Intel Xeon).", "HSE06 single point with a search for lower states in our DFT code (198 atoms): 57 s on one H200.", "HSE06 relaxation in our DFT code (197 atoms): 1,583 s on 32 vCPUs (AMD EPYC 9755).", "HSE06 single point with a search for lower states in our DFT code, 3 runs (197 atoms): 1,421 to 9,719 s each on 32 vCPUs (AMD EPYC, Intel Xeon).", "r²SCAN relaxation in our DFT code, 52 runs (198 to 199 atoms): 15 to 52 s each on one H100.", "r²SCAN single point with a search for lower states in our DFT code, 9 runs (199 atoms): 16 to 57 s each on one H100.", "HSE06 relaxation in our DFT code, 8 runs (199 atoms): 22 to 55 s each on one H100.", "HSE06 single point with a search for lower states in our DFT code, 8 runs (199 atoms): 49 to 93 s each on one H100.", "HISS single point with a search for lower states in our DFT code, 10 runs (197 to 199 atoms): 67 to 96 s each on one H100.", "TASK single point with a search for lower states in our DFT code, 3 runs (197 to 198 atoms): 577 to 613 s each on 16 vCPUs (AMD EPYC, Intel Xeon).", "TASK single point with a search for lower states in our DFT code, 7 runs (199 atoms): 16 to 28 s each on one H100.", "r²SCAN displacements of hydrogen in our DFT code (199 atoms): 682 s on 16 vCPUs (AMD EPYC 9755)."]}